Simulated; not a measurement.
{"formula": "BaPtP", "space_group": "P2_13", "property": "relaxed structure and formation energy", "method": {"name": "r²SCAN", "program": "our DFT code", "known_error": "On compounds other than oxides and halides in our tests, it missed measured formation enthalpies by 0.06 eV per atom and volumes by 1.6% on average. Its competing phases and elements may have used any of our builds. Put on one zero, their energies agreed within 0.13 meV per atom in nine of ten, but about one magnetic run in fifty ended in another state."}, "notes": ["A learned potential took the relaxation's first steps, and DFT finished it. No distortion of lower symmetry was looked for, except any that an order of spins or orbitals brings, so the crystal may be unstable against one.", "The values with spin–orbit coupling rest on a further run, with no atom moved. All the others leave it out. In our tests on six compounds, our DFT code and VASP differed by 0.01 eV per atom on average in the coupling's effect on the formation energy.", "The hull is built from a list of measured and predicted phases of these elements, in the same method. Most of those were relaxed by a learned potential and then loosely by DFT, which in a few left the potential's cell as it was.", "In our tests the cohesive energies of 22 transition metals missed by 0.4 eV per atom on average, and a compound carries its elements' errors in proportion.", "The states at the Fermi level are averaged over about 0.1 eV.", "The formation energy is relative to bcc Ba, fcc Pt and black P (measured enthalpies usually start from red P or else from white P, which lies higher)."], "values": {"formation_energy_eV_per_atom": -1.257, "energy_above_hull_meV_per_atom": 0, "cohesive_energy_eV_per_atom": 4.96, "band_gap_eV": 0.0, "states_at_fermi_level_per_eV_per_atom": 0.31, "unenhanced_sommerfeld_coefficient_mJ_per_K2_per_mol_of_atoms": 0.73, "density_g_per_cm3": 8.51, "volume_Å3_per_atom": 23.64, "magnetic_order": "none", "formation_energy_with_spin_orbit_eV_per_atom": -1.239, "band_gap_with_spin_orbit_eV": 0.0, "states_at_fermi_level_with_spin_orbit_per_eV_per_atom": 0.29, "dimensions_of_bonding": 3, "is_polar": false, "nearest_neighbours_Å": {"Pt–P": 2.37, "Ba–P": 3.16}, "neighbours": {"Ba": "4 P (1 at 3.16 and 3 at 3.29 Å) and 1 Pt at 3.28 Å [BaP₄, all to one side, with angles of 79 and 116°; 3 more P at 3.94 Å]", "Pt": "3 P at 2.37 Å [PtP₃ trigonal plane]", "P": "3 Pt at 2.37 Å and 4 Ba (1 at 3.16 and 3 at 3.29 Å)"}, "lowest_mixture_of_other_formulas": [{"formula": "BaPt2P", "space_group": "I4_1/amd", "share_of_atoms": 0.6, "formation_energy_eV_per_atom": -1.05, "structure_is_from": "Alexandria"}, {"formula": "Ba5P4", "space_group": "Cmce", "share_of_atoms": 0.3, "formation_energy_eV_per_atom": -1.27, "structure_is_from": "the Materials Project"}, {"formula": "BaPt2P3", "space_group": "P2_1/c", "share_of_atoms": 0.1, "formation_energy_eV_per_atom": -1.045, "structure_is_from": "the Materials Project"}], "energy_above_that_mixture_meV_per_atom": -142}, "measured": ["The measured Debye temperature is 227 K, from the heat capacity, on a polycrystal (Okamoto et al., arXiv:1911.02231, 2019).", "The measured Sommerfeld coefficient is 2.7 mJ/K² per mole of formula units, from 2.0 to 3.2 K, from the heat capacity, on a polycrystal (Okamoto et al., arXiv:1911.02231, 2019).", "Measured: Sommerfeld coefficient 0.9 mJ/(K² mol of atoms) (from 2.0 to 3.2 K, from the heat capacity, on a polycrystal)."], "structure": {"cell": {"a": 6.57}, "sites": [["Ba", "4a", 0.1117, 0.1117, 0.1117], ["Pt", "4a", 0.4002, 0.4002, 0.4002], ["P", "4a", 0.8344, 0.8344, 0.8344]], "relaxed_in": "r²SCAN", "before_relaxation": {"source": "a calculated one from the Materials Project", "space_group": "P2_13", "cell": {"a": 6.587}, "sites": [["Ba", "4a", 0.111, 0.111, 0.111], ["Pt", "4a", 0.4006, 0.4006, 0.4006], ["P", "4a", 0.8346, 0.8346, 0.8346]]}}, "notes_on_the_results": {"notes": ["Through its 4 P, Ba shares edges with 3 Pt, and corners with 12 Ba (Ba–P–Ba 75 to 135°) and 6 Pt. Through its 3 P, Pt shares edges with 3 Ba, and corners with 6 Ba and 6 Pt (Pt–P–Pt 118°).", "Learned potentials relaxed some other structures of this formula and put them higher, and DFT didn't calculate them, so one may still be lower. The nearest are in space groups P2_1/c and P-6m2, and are estimated to lie about 50 and 70 meV per atom higher.", "The relaxed crystal is itself among the listed phases, one from the Materials Project, and the Materials Project or the COD lists a sample in its space group.", "No lower state came from starting with parallel spins."]}, "run_times": {"relaxation_and_ground_state": ["Our DFT code, r²SCAN single point, 5 runs (12 atoms): from 10 s (108 k-points, light settings) to 28 s (432 k-points) on 4 vCPUs (AMD EPYC), summing to 1.7 min.", "Our DFT code, r²SCAN relaxation (12 atoms, 128 k-points, 4 steps): 10 s on 16 vCPUs (AMD EPYC).", "Our DFT code, r²SCAN single point with band energies (12 atoms, 250 k-points, bands at 58 k-points): 11 s on 16 vCPUs (AMD EPYC).", "Our DFT code, r²SCAN single point with density of states (12 atoms, 5×5×5 k-mesh, 10×10×10 k-mesh for the density of states): 10 s on 16 vCPUs (AMD EPYC).", "Our DFT code, r²SCAN+SOC single point with density of states (12 atoms, 5×5×5 k-mesh, 10×10×10 k-mesh for the density of states): 41 s on 16 vCPUs (AMD EPYC).", "Together these used 26 vCPU-minutes."]}}